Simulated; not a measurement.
{"formula": "Sr8MgAl2", "space_group": "Immm", "property": "magnetic ground state among collinear orders", "method": {"name": "r²SCAN", "program": "dft", "known_error": "On metals with no moment on V to Ni or in an f shell in our tests, it told rightly whether a magnet has a net moment or is an antiferromagnet in 4 of 7, gave moments to 7 of 18 that have no magnetic order, and made weak magnets' moments several times too large. Its competing phases and elements may have used any of our builds. Put on one zero, their energies agreed within 0.13 meV per atom in nine of ten, but about one magnetic run in fifty ended in another state."}, "notes": ["The moments are spins alone, and a site's is that within a sphere whose radius is about 0.4 of its atom's shortest bond.", "A label such as Sr1 counts that element's sites, in the structure's order."], "caution": "Some of these results are doubtful; see the notes after them.", "values": {"magnetic_order": "antiferromagnetic", "kind_of_order_is_decided_in_this_method": true, "net_moment_μB_per_formula_unit": 0.0, "site_moments_μB": {"Sr1": [0.06, -0.06], "Sr2": [0.02, -0.02], "Sr3": [0.02, -0.02], "Mg": [0.07, -0.07], "Al": [0.08, -0.08]}, "list_of_orders": [{"order": "spins opposed in none of the Sr1–Sr1 pairs at 3.42 Å, all of the Al–Sr3 pairs at 3.53 Å and all of the Al–Sr1 pairs at 3.63 Å", "energy_meV_per_magnetic_atom": -3.2}, {"order": "the ground state's order (spins opposed in none of the Sr1–Sr1 pairs at 3.42 Å, all of the Al–Sr1 pairs at 3.63 Å and all of the Al–Mg pairs at 4.99 Å)", "energy_meV_per_magnetic_atom": -1.9}, {"order": "parallel spins", "energy_meV_per_magnetic_atom": 0}, {"order": "spins opposed in all of the Sr1–Sr1 pairs at 3.42 Å", "energy_meV_per_magnetic_atom": 3.6}]}, "structure": {"cell": {"a": 5.69, "b": 9.721, "c": 16.257}, "sites": [["Sr", "4g", 0, 0.3243, 0], ["Sr", "4i", 0, 0, 0.1399], ["Sr", "8l", 0, 0.2087, 0.3387], ["Mg", "2b", 0, 0.5, 0.5], ["Al", "4j", 0.5, 0, 0.3033]], "relaxed_in": "r²SCAN", "starting_structure": "a calculated one from the Alexandria database"}, "ground_state": {"method": "r²SCAN", "program": "dft", "energy_above_hull_meV_per_atom": null}, "notes_on_the_results": {"notes": ["By their coarse meshes of k-points, the list's energies can be several meV off.", "Spins are parallel out to 3.42 Å, and opposed in all of the Al–Sr1 pairs at 3.63 Å and in all of the Mg–Sr1 pairs at 4.25 Å. Each spin is spread over several atoms or lies between them. The spin density's absolute value adds up to 1.96 μB per formula unit, and the moments within atomic spheres, without their signs, to 0.47. The state that counts as parallel spins has a net moment of 0.74 μB per formula unit, though part of that state's own spin density is opposed, so that its absolute value adds up to 1.33. DFT often gives a metal weak moments that the real one lacks, so this one's may not be real.", "This is the lowest state found from 16 collinear starts. The list's distances and energies, per magnetic atom, are from rougher runs with fewer k-points, on the structure relaxed from parallel spins. With the two compared states relaxed and with the full k-points, this state lies 3.5 meV per magnetic atom below parallel spins. Most of the moment lies outside the spheres of the atoms that count as magnetic, so these energies aren't couplings between those atoms' spins. The list leaves out the starts that lost their opposed spins, or that were compared only on other k-points, and some higher states. With the full k-points, the start that is lowest in the list ends 0.6 meV per magnetic atom above this order, before either is relaxed. On the structure relaxed from parallel spins, this order lies 3.1 meV per magnetic atom below them with the full k-points, and 3.2 below them with a finer mesh. The atoms that count as magnetic here are 1/4 of the Sr, all of the Mg and all of the Al."]}}